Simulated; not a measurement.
{"formula": "Nb6WFe", "space_group": "I4/mmm", "property": "magnetic ordering temperature, exchange couplings and magnons", "method": {"name": "r²SCAN linear response, with a classical Monte Carlo", "program": "The DFT code and UppASD 6.0.2"}, "notes": ["The spins are turned slightly, with all the electrons free to relax, and the energy is mapped on E = −Σ J e·e over pairs of unit vectors, so a positive J favours parallel spins.", "The model leaves out anisotropy, which can hold a collinear order against a small gain.", "The Curie–Weiss temperature is much rougher than an ordering temperature, and can have the wrong sign where couplings compete.", "A coupling's neighbours are the number of such pairs that an atom of its first site has, on average.", "An element's sites are numbered as they come in the structure.", "The values leave out spin–orbit coupling.", "The remaining notes are on the crystal's structure and ground state.", "r²SCAN puts the magnetic metals Cr, Fe and Co too low in energy beside many of their compounds, so one that has been made can seem unstable, most of all where that element is among its competing phases.", "r²SCAN can give a metal moments that are too large, or that the real one lacks, and can choose the wrong order."], "caution": "Some of these results are doubtful; see the notes after them.", "structure": {"cell": {"a": 4.555, "c": 13.08}, "sites": [["Nb", "4e", 0, 0, 0.2481], ["Nb", "8g", 0, 0.5, 0.1201], ["W", "2a", 0, 0, 0], ["Fe", "2b", 0, 0, 0.5]], "relaxed_in": "r²SCAN", "starting_structure": "a calculated one from the Alexandria database"}, "values": {"neel_temperature_K": null, "mean_field_temperature_K": null, "curie_weiss_temperature_K": 288, "model_keeps_the_order": false, "magnon_bandwidth_meV": null, "mean_spins_by_hirshfeld_partitioning_μB": {"Fe": 2.14}, "chief_couplings": [{"pair": "Fe–Fe", "distance_Å": 4.55, "neighbours": 4, "spins": "parallel", "J_meV": 4.1}, {"pair": "Fe–Fe", "distance_Å": 6.44, "neighbours": 4, "spins": "parallel", "J_meV": 15.7}, {"pair": "Fe–Fe", "distance_Å": 7.29, "neighbours": 8, "spins": "opposed", "J_meV": 1.2}, {"pair": "Fe–Fe", "distance_Å": 9.11, "neighbours": 4, "spins": "parallel", "J_meV": -1.1}, {"pair": "Fe–Fe", "distance_Å": 9.73, "neighbours": 16, "spins": "opposed", "J_meV": -0.7}, {"pair": "Fe–Fe", "distance_Å": 11.67, "neighbours": 8, "spins": "opposed", "J_meV": 0.5}]}, "ground_state": {"method": "r²SCAN", "program": "dft", "energy_above_hull_meV_per_atom": 56, "magnetic_order": "antiferromagnetic"}, "notes_on_the_results": {"notes": ["In this calculation it is a metal. The moment on Nb2 (0.25 μB) counts as induced, and not as a spin. Induced moments are by Hirshfeld's partitioning. The spins of Fe are given the atoms' own moments, by Hirshfeld's partitioning, since the DFT code's figure for the moment that turns with each is much smaller, or of the other sign. The magnons depend on that choice, and are rough.", "All of one atom's couplings add up to: Fe +76.5 meV. In such a sum each counts as positive where it favours this order. The model fades them out between 12 and 24 Å, and each sum is of the faded ones, though the chief couplings are given whole. In the model, parallel spins lie 1.0 meV per spin above this order, with the structure held.", "Cooled in UppASD, the model ends in a spiral or canted state, 2.5 meV per spin below this order. That gain is 6.1% of the cooled state's energy. In that state the Fe–Fe pairs at 7.29 Å that are opposed in this order have a mean cosine of 0.00, and the Fe–Fe pairs at 9.73 Å that are opposed in this order have a mean cosine of 0.00.", "In a classical Monte Carlo (UppASD) the cooled state orders at 223 K, against 315 K in mean field. Since that state isn't the collinear order that was calculated, neither of its temperatures is given as a value. Couplings from small turns may not hold so far from the calculated order, so they suggest only that turning some spins would lower it. In one direction its order has next to no stiffness, since its layers or chains are hardly coupled or since couplings cancel, and a lone layer or chain of such spins never quite orders. So the Monte Carlo's figure is only an estimate: the temperature at which the order spreads across the finite sample that was simulated, or across one of its layers. Whether and where the real crystal orders would depend on its anisotropy and on quantum fluctuations, which are left out.", "The response is on a k-mesh of 432 points, with a smearing of 0.1 eV.", "A metal's distant couplings converge slowly. In our test on 142 metals of up to 16 atoms, by the force theorem, a k-mesh 1.5 times as fine, with the couplings faded out by 36 Å, changed the mean-field temperature by a median 1%. It changed those stiffnesses and magnon speeds that we would give as values by a median 3%, and one in ten by over 14%, and it reversed the order's stability against small turns in 9 of the metals."]}, "run_times": {"this_property": ["r²SCAN single point (16 atoms, 50 k-points, spin-polarised, light settings): 24 s on 4 vCPUs (AMD EPYC).", "r²SCAN single point with exchange couplings (16 atoms, 432 k-points, spin-polarised): 3.2 min on 16 vCPUs (Intel Xeon).", "UppASD, classical Heisenberg Monte Carlo temperature scan with the model's ground state (2 spins and 434 couplings per cell, supercells of some thousands of spins): 10 min on 2 vCPUs (Intel Xeon).", "Together these used 74 vCPU-minutes."]}}